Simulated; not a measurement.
{"formula": "LaY2Ni9", "space_group": "R-3m", "property": "surface energy and work function", "of": {"face": "(1 0 -1 1)", "termination": "half a plane of La, with Ni at 0.35 Å beneath it as cut"}, "method": {"name": "r²SCAN on a slab", "program": "dft", "known_error": "In our r²SCAN tests on four faces of Fe and Ni, work functions were 0.25 to 1.0 eV too low, and Fe's mean surface energy matched measurement; other magnets' are untested."}, "notes": ["The slab was started in the crystal's magnetic order, and no other was tried at the face.", "The surface stress is rough: in our test on one face of a metal, it went from 0.8 to 1.9 N/m with the mesh and the thickness.", "The cut leaves half of one plane on each side, and a face that ends in a whole plane can have very different values.", "The cut breaks 22.1 La–Ni (2.88 to 3.20 Å), 19.6 Y–Ni (2.85 to 3.04 Å), 17.2 Ni–Ni (2.46 to 2.88 Å), 4.9 Y–Y (3.16 Å) and 2.5 La–Y (3.38 Å) bonds per nm², for the two new faces together.", "The slab is bare and stoichiometric. A learned potential (PET-OMat) chose its cut and starting positions, from which r²SCAN relaxed it. A reconstruction may have been missed, and no other thickness was tried."], "caution": "The crystal's structure or ground state is in some doubt; see the notes after the results.", "structure": {"cell": {"a": 4.987, "c": 24.167}, "sites": [["La", "3a", 0, 0, 0], ["Y", "6c", 0, 0, 0.1398], ["Ni", "3b", 0, 0, 0.5], ["Ni", "6c", 0, 0, 0.333], ["Ni", "18h", 0.1661, 0.8339, 0.2505]], "relaxed_in": "r²SCAN", "starting_structure": "a calculated one from the Open Quantum Materials Database", "slab": {"atoms": 72, "thickness_A": 12.8, "surface_cell": {"a": 4.99, "b": 16.37, "gamma": 90.0}}}, "values": {"surface_energy_J_per_m2": 1.69, "work_function_eV": 3.04, "tensile_surface_stress_averaged_over_directions_N_per_m": 2.7, "outer_atoms_move_out_from_slab_middle_A": {"La": -0.2}}, "ground_state": {"method": "r²SCAN", "program": "dft", "energy_above_hull_meV_per_atom": 5, "magnetic_order": "ferromagnetic"}, "notes_on_the_results": {"notes": ["Another cut of this face gives 1.7 J/m², as the mean of its two sides.", "The remaining notes are on the crystal's structure and ground state.", "DFT often gives a metal weak moments that the real one lacks, so this one's may not be real."]}, "run_times": {"this_property": ["The learned potential PET-OMat, first guess at the structure, which DFT may not use (12 atoms): 11 s on 4 vCPUs (AMD EPYC).", "The learned potential PET-OMat, screening and relaxations of candidate slabs, 3 runs (at most 96 atoms): from 65 s (1 face) to 3.8 min (12 faces) on 16 vCPUs (AMD EPYC), summing to 6.4 min.", "r²SCAN relaxation in a fixed cell, 5 runs (spin-polarised, cell with vacuum): from 60 s (24 atoms, 64 k-points, 4 steps) to 11 min (72 atoms, 24 k-points, 5 steps) on 16 vCPUs (Intel Xeon), summing to 30 min.", "r²SCAN single point, 10 runs (spin-polarised): from 74 s (12 atoms, 1,089 k-points) to 15 min (72 atoms, 44 k-points, cell with vacuum) on 16 vCPUs, summing to 58 min.", "Together these used 25 vCPU-hours.", "These runs were for 5 cuts of its faces together."]}}